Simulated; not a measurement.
{"formula": "Cu5Sc5O13", "space_group": "P1", "property": "band gap", "method": {"name": "HSE06, without phonons or spin–orbit coupling", "program": "dft", "known_error": "In our tests on nine magnetic oxides of copper, HSE06's gap was always wider than the measured one, by 1.4 eV on average."}, "notes": ["The least direct gap is taken within one spin.", "HSE06's band edges were sought on its k-mesh, at points where the ground state's bands lie at or near their edges, and where its own levels pointed to a narrower gap. So a place that symmetry doesn't fix is usually taken from those bands, and is only rough.", "HSE06 can hold up moments and open a false gap in a compound of more than divalent copper that is really a metal.", "Coordinates of k are in the reciprocal axes of the conventional cell.", "The remaining notes are on the crystal's structure and ground state.", "r²SCAN can choose the wrong magnetic order, or give one to a crystal that really has none."], "structure": {"cell": {"a": 5.748, "b": 5.948, "c": 8.702, "alpha": 71.32, "beta": 70.71, "gamma": 81.2}, "sites": [["Cu", "1a", 0, 0, 0], ["Cu", "1a", 0.16, 1.0007, 0.6283], ["Cu", "1a", 0.3537, 0.0085, 0.2411], ["Cu", "1a", 0.5577, 1, 0.8449], ["Cu", "1a", 0.7501, 0.0157, 0.4428], ["Sc", "1a", 0.0619, 0.5141, 0.3305], ["Sc", "1a", 0.2613, 0.4582, 0.9442], ["Sc", "1a", 0.4607, 0.5545, 0.524], ["Sc", "1a", 0.6643, 0.5118, 0.1282], ["Sc", "1a", 0.8616, 0.4602, 0.7379], ["O", "1a", 0.1625, 0.67, 0.7115], ["O", "1a", 0.1643, 0.3328, 0.5536], ["O", "1a", 0.2903, 0.0557, 0.0381], ["O", "1a", 0.3415, 0.3321, 0.1846], ["O", "1a", 0.3866, 0.6872, 0.2847], ["O", "1a", 0.4232, 0.9568, 0.446], ["O", "1a", 0.5272, 0.3358, 0.7482], ["O", "1a", 0.5726, 0.6648, 0.8963], ["O", "1a", 0.7424, 0.3426, 0.3713], ["O", "1a", 0.813, 0.6899, 0.4996], ["O", "1a", 0.8956, 0.0486, 0.8035], ["O", "1a", 0.9147, 0.3235, 0.979], ["O", "1a", 0.9911, 0.6703, 0.0928]], "relaxed_in": "r²SCAN", "starting_structure": "a calculated one from the Materials Project"}, "values": {"band_gap_eV": 0.81, "gap_type": "indirect", "valence_top_at": "zone-boundary point k = (0.5, 0.5, 0)", "conduction_bottom_at": "near k = (0, 0.25, −0.25)", "least_direct_gap_eV": 0.89, "least_direct_gap_at": "zone-boundary point k = (0.5, 0.5, 0)", "sizes_of_the_largest_moments_within_atomic_spheres_μB": {"Cu": 0.69, "O": 0.14}}, "ground_state": {"method": "r²SCAN", "program": "dft", "energy_above_hull_meV_per_atom": 59, "band_gap_eV": 0.24, "magnetic_order": "ferrimagnetic"}, "notes_on_the_results": {"notes": ["Both edges belong to the spin of the positive moments."]}, "run_times": {"this_property": ["HSE06 single point with band energies, 2 runs (23 atoms, 40 k-points, spin-polarised): 2.9 min (bands at 5 k-points) and 2.9 min (bands at 7 k-points) on 16 vCPUs (AMD EPYC).", "PBEsol+U single point, 2 runs (23 atoms, 12 k-points, spin-polarised): 18 to 26 s each on 4 vCPUs (AMD EPYC).", "PBEsol+U search for the lowest filling of the orbitals (23 atoms, 12 k-points, spin-polarised, light settings): 67 s on 4 vCPUs (AMD EPYC).", "HSE06 single point with band energies (23 atoms, 40 k-points, bands at 5 k-points, spin-polarised): 15 min on 16 vCPUs (AMD EPYC).", "Together these used 5.7 vCPU-hours."]}}